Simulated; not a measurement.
{"formula": "MgTcBr6", "space_group": "P-31m", "property": "band gap", "method": {"name": "HSE06, without phonons or spin–orbit coupling", "program": "dft", "known_error": "In our one test on a magnet of a 4d or 5d metal HSE06's gap was about 2 eV wider than the measured one, and in 44 magnetic insulators of 3d metals it missed by 0.7 eV on average."}, "notes": ["Whether the gap is direct is judged in the zone of the magnetic cell, which is twice as large as the crystal's primitive cell and folds its bands.", "The remaining notes are on the crystal's structure and ground state.", "r²SCAN+rVV10 can choose the wrong magnetic order, or give one to a crystal that really has none."], "values": {"band_gap_eV": 2.44, "gap_type": "indirect", "least_direct_gap_eV": 2.51}, "structure": {"cell": {"a": 6.512, "c": 6.392}, "sites": [["Mg", "1a", 0, 0, 0], ["Tc", "1b", 0, 0, 0.5], ["Br", "6k", 0.3122, 0, 0.2658]], "relaxed_in": "r²SCAN+rVV10", "starting_structure": "a calculated one from the Alexandria database"}, "ground_state": {"method": "r²SCAN+rVV10", "program": "dft", "energy_above_hull_meV_per_atom": 25, "band_gap_eV": 1.58, "magnetic_order": "antiferromagnetic"}, "notes_on_the_results": {"notes": ["The remaining notes are on the crystal's structure and ground state.", "The crystal's relaxation began in space group C2/m with 8 atoms in the primitive cell, and ended within 0.03 Å of the higher symmetry of space group P-31m."]}, "run_times": {"this_property": ["HSE06 single point with band energies (16 atoms, 18 k-points, bands at 7 k-points, spin-polarised): 46 s on 16 vCPUs (AMD EPYC)."]}}